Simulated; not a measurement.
{"material": "amorphous SiO₂/largely crystalline HfO₂ with an oxide layer of 75% Rb and 25% Mg", "family": "dipole layers between amorphous silica and largely crystalline hafnia", "design": {"dopant": "Rb", "codopant": "Mg", "share": 25}, "added_cations_1e14_per_cm2": {"Mg": 1.81, "Rb": 5.44}, "method": "Learned potentials made this structure. NEP89 quenched the two films, and PET-MAD relaxed them, and then, with every mass set to 25 u, melted the middle of the stack at 5000 K, held it at 3200 K for 4.5 ps, cooled it to 1400 K in 9 ps and then to 100 K, and relaxed it. r²SCAN at 500 eV (PAW, Γ point, dipole correction) then relaxed it for up to 12 steps, towards 0.12 eV/Å. Atoms tagged 0 stayed where the potentials put them, and those tagged 2 moved as one body. The undoped stacks' and crystalline oxides' values were calculated beforehand in the DFT code, with the same PAW files. A threshold shift is the vacuum step of a blank, which is the same stack with a layer of HfO₂, less this stack's.", "check_against_measurements": "This method missed its check: for six elements, differences between mean shifts were 0.32 V off, where 0.25 was allowed and predicting no change gives 0.44. That supports a large change's direction, and not its size. The other quantities are unchecked. No measured shift was compared for Rb.", "limits": "There is no silicon channel, gate metal or fixed charge, and the layer was put at the interface by hand. The potentials have no explicit long-range electrostatics. PET-MAD's energies favour large dipoles more than r²SCAN's do, so it probably exaggerates differences between layers. The slab's free faces can set its gap. The melt's height is fixed by an assumed volume for each oxide, which the added thickness mostly repeats.", "note": "This is one small glass. Its step scatters from glass to glass by 0.6 to 1.2 V, depending on the layer, so only the mean of many is a prediction. A state's shares are as the DFT code divides it among the atoms, and another division would give other shares.", "zero_of_the_shifts": "The blank only adds HfO₂ to HfO₂, which should shift nothing, yet its vacuum step lies 0.26 ± 0.05 V from that of the stack with no layer, for an unknown cause. So the zero of these shifts is unsure by about that much, and those from the blank were mostly more negative than the measured ones.", "threshold_shift_of_all_cells_V": {"mean": -1.719, "standard_error": 0.12, "cells": 122, "mean_from_the_stack_with_no_layer": -1.463}, "r2SCAN": {"vacuum_step_hafnia_less_silica_eV": -0.596, "slab_gap_eV": 3.591, "highest_filled_state_shares": {"O": 0.94, "Si": 0.05, "Hf": 0.0, "Rb": 0.01, "Mg": 0.0}, "lowest_empty_state_shares": {"O": 0.39, "Si": 0.0, "Hf": 0.61, "Rb": 0.0, "Mg": 0.0}, "threshold_shift_V": -1.081, "largest_force_left_eV_per_angstrom": 0.096, "dopants": {"Mg": {"effective_coordination_number": 3.16, "oxygen_bond_angstrom": 1.924, "share_of_its_oxygens_on_Si": 0.71, "share_of_its_oxygens_on_Hf": 0.29}, "Rb": {"effective_coordination_number": 5.72, "oxygen_bond_angstrom": 2.925, "share_of_its_oxygens_on_Si": 0.61, "share_of_its_oxygens_on_Hf": 0.39}}, "Si_O_Si_bridges": 46, "oxygens_on_one_Si": 5, "O_O_bonds": 0}, "structure_from_the_learned_potentials": {"cell_angstrom": [10.5, 10.5, 29.0], "elements": "O O O O Si O O Si Si Si O O Si O O O O Si Si O O O O O Si Si O Si O O O O O Si Si Si O Si Si Si Si O O O O O O Si O O O O O O O O O O Si Si Si O O Si O O Si O O O Si O O O Hf O O Hf O O O Hf O O Hf O Hf Hf O O O O Hf Hf Hf O O O Hf Hf O O O O O O O Hf Hf Hf Hf O O Hf Hf O O O O Hf O O Hf Hf O Hf O Hf O O O Hf O O O O O O Hf O O O O O Rb Rb Rb Mg O O O Rb Mg Rb Rb O O", "tags": "0100101111100111011011101001101010000000011100100110101000010000011011102121121212222122211211122112222222111111122211111211211212121212222212111111111111111", "positions_angstrom": [[6.782, 2.084, 7.407], [7.959, 8.628, 10.759], [2.41, 1.189, 8.205], [6.141, 0.869, 5.168], [0.552, 9.215, 13.018], [6.708, 7.78, 6.436], [5.911, 7.452, 11.843], [9.995, 3.964, 12.965], [0.184, 6.994, 11.956], [6.853, 8.828, 11.994], [3.529, 4.284, 12.408], [4.824, 8.987, 5.289], [7.979, 6.825, 6.854], [5.188, 2.204, 11.92], [4.765, 6.165, 9.743], [1.508, 9.368, 14.248], [10.348, 5.186, 8.089], [2.376, 0.436, 9.667], [8.516, 7.407, 9.806], [9.706, 1.882, 7.81], [1.288, 1.086, 10.667], [10.244, 0.139, 12.627], [10.004, 6.969, 10.33], [5.014, 4.557, 7.605], [5.227, 0.868, 10.976], [10.426, 5.354, 6.474], [1.465, 5.712, 6.022], [1.963, 4.589, 12.011], [2.144, 9.39, 9.211], [2.702, 5.34, 8.3], [1.569, 4.094, 10.563], [10.083, 3.88, 5.918], [9.124, 3.778, 14.253], [9.359, 0.531, 8.644], [7.016, 2.098, 5.795], [4.957, 0.007, 5.896], [5.346, 5.989, 5.346], [6.513, 0.741, 8.264], [1.21, 9.049, 7.928], [5.143, 7.518, 5.956], [9.977, 2.309, 6.264], [7.409, 6.222, 10.073], [9.83, 2.681, 11.888], [1.674, 6.21, 11.977], [9.336, 6.486, 5.979], [7.905, 10.429, 8.283], [3.774, 0.507, 10.444], [2.366, 6.455, 7.173], [0.948, 1.643, 5.929], [7.322, 8.965, 13.497], [6.154, 1.281, 9.718], [7.331, 5.355, 7.043], [0.986, 8.512, 11.615], [8.602, 1.874, 5.455], [4.251, 3.64, 9.919], [1.222, 7.476, 7.718], [6.362, 3.542, 5.394], [3.753, 7.246, 6.819], [2.174, 0.802, 6.609], [5.98, 6.196, 10.833], [5.979, 4.816, 6.324], [10.334, 9.829, 8.203], [5.356, 10.391, 7.493], [4.13, 4.898, 8.921], [1.809, 9.721, 6.58], [10.001, 7.817, 13.254], [4.702, 3.692, 11.498], [3.577, 0.885, 5.788], [9.296, 0.891, 10.199], [5.949, 4.755, 11.616], [10.342, 1.211, 11.423], [8.545, 7.534, 8.174], [7.64, 5.517, 22.006], [0.704, 1.443, 18.081], [2.388, 6.636, 22.302], [0.587, 6.541, 18.414], [2.199, 4.027, 19.495], [9.39, 1.385, 22.304], [6.124, 9.411, 19.364], [7.638, 8.044, 21.814], [9.362, 4.096, 20.222], [4.138, 4.053, 23.402], [4.13, 2.796, 21.819], [5.889, 8.009, 23.765], [2.388, 1.388, 22.304], [6.008, 5.566, 16.115], [5.891, 6.635, 22.297], [4.138, 9.302, 23.4], [2.391, 5.202, 23.832], [0.845, 9.41, 18.069], [9.251, 9.286, 19.487], [0.636, 8.043, 21.816], [7.625, 8.098, 19.732], [2.35, 0.214, 18.605], [3.964, 2.908, 19.675], [5.892, 5.201, 23.826], [0.637, 2.794, 21.821], [6.069, 0.05, 16.186], [5.671, 0.395, 18.007], [5.89, 1.385, 22.302], [9.39, 2.758, 23.774], [2.386, 8.01, 23.772], [5.889, 10.449, 23.829], [2.39, 10.451, 23.83], [4.138, 0.27, 22.01], [7.638, 2.793, 21.818], [7.424, 4.291, 18.49], [9.292, 5.408, 18.724], [7.752, 2.705, 19.692], [0.498, 2.917, 19.573], [4.18, 8.243, 19.646], [2.343, 5.51, 16.445], [2.338, 1.587, 20.17], [0.639, 9.298, 23.401], [7.64, 9.298, 23.399], [9.39, 10.448, 23.831], [4.532, 4.465, 18.621], [3.975, 9.624, 18.07], [5.888, 6.92, 20.162], [9.54, 0.197, 18.076], [9.369, 6.867, 20.243], [7.64, 0.268, 22.012], [2.611, 5.651, 18.262], [5.968, 5.767, 17.94], [9.388, 8.007, 23.768], [0.68, 8.117, 19.672], [2.404, 9.382, 20.077], [7.641, 4.051, 23.399], [5.844, 1.939, 20.075], [9.388, 5.2, 23.828], [3.981, 1.642, 18.101], [0.64, 4.05, 23.405], [7.658, 1.282, 18.205], [5.888, 2.761, 23.77], [4.223, 6.991, 18.076], [0.64, 0.267, 22.011], [0.641, 5.515, 22.012], [2.388, 2.76, 23.776], [9.391, 6.634, 22.299], [4.13, 8.045, 21.816], [9.427, 1.532, 20.103], [4.138, 5.519, 22.011], [7.8, 6.879, 18.131], [2.486, 6.918, 20.113], [3.769, 7.718, 15.098], [0.254, 7.617, 15.895], [7.066, 2.96, 15.667], [7.541, 9.848, 15.181], [8.994, 9.992, 16.394], [9.773, 5.432, 12.229], [1.131, 3.918, 13.235], [8.347, 3.694, 9.583], [0.864, 5.545, 9.578], [7.692, 6.175, 14.079], [1.32, 3.008, 15.731], [10.366, 3.953, 17.937], [5.901, 10.111, 11.685]]}, "structure_after_r2SCAN": {"cell_angstrom": [10.5, 10.5, 29.0], "elements": "O O O O Si O O Si Si Si O O Si O O O O Si Si O O O O O Si Si O Si O O O O O Si Si Si O Si Si Si Si O O O O O O Si O O O O O O O O O O Si Si Si O O Si O O Si O O O Si O O O Hf O O Hf O O O Hf O O Hf O Hf Hf O O O O Hf Hf Hf O O O Hf Hf O O O O O O O Hf Hf Hf Hf O O Hf Hf O O O O Hf O O Hf Hf O Hf O Hf O O O Hf O O O O O O Hf O O O O O Rb Rb Rb Mg O O O Rb Mg Rb Rb O O", "tags": "0100101111100111011011101001101010000000011100100110101000010000011011102121121212222122211211122112222222111111122211111211211212121212222212111111111111111", "positions_angstrom": [[6.782, 2.084, 7.407], [7.927, 8.587, 10.742], [2.41, 1.189, 8.205], [6.141, 0.869, 5.168], [0.501, 9.087, 13.006], [6.708, 7.78, 6.436], [5.868, 7.42, 11.82], [9.973, 3.886, 12.996], [0.122, 6.9, 11.922], [6.826, 8.779, 11.981], [3.497, 4.253, 12.378], [4.824, 8.987, 5.289], [7.979, 6.825, 6.854], [5.167, 2.181, 11.922], [4.729, 6.168, 9.745], [1.455, 9.194, 14.238], [10.348, 5.186, 8.089], [2.379, 0.423, 9.666], [8.483, 7.367, 9.796], [9.706, 1.882, 7.81], [1.284, 1.025, 10.684], [10.229, 0.029, 12.614], [9.939, 6.87, 10.326], [5.014, 4.557, 7.605], [5.23, 0.843, 10.98], [10.426, 5.354, 6.474], [1.465, 5.712, 6.022], [1.919, 4.483, 11.972], [2.156, 9.379, 9.203], [2.702, 5.34, 8.3], [1.543, 3.95, 10.532], [10.083, 3.88, 5.918], [9.115, 3.702, 14.293], [9.359, 0.531, 8.644], [7.016, 2.098, 5.795], [4.957, 0.007, 5.896], [5.346, 5.989, 5.346], [6.513, 0.741, 8.264], [1.21, 9.049, 7.928], [5.143, 7.518, 5.956], [9.977, 2.309, 6.264], [7.362, 6.189, 10.028], [9.827, 2.581, 11.949], [1.601, 6.096, 11.861], [9.336, 6.486, 5.979], [7.905, 10.429, 8.283], [3.777, 0.492, 10.442], [2.366, 6.455, 7.173], [0.948, 1.643, 5.929], [7.306, 8.849, 13.477], [6.149, 1.27, 9.721], [7.331, 5.355, 7.043], [0.936, 8.41, 11.588], [8.602, 1.874, 5.455], [4.246, 3.626, 9.902], [1.222, 7.476, 7.718], [6.362, 3.542, 5.394], [3.753, 7.246, 6.819], [2.174, 0.802, 6.609], [5.954, 6.169, 10.818], [5.979, 4.816, 6.324], [10.334, 9.829, 8.203], [5.356, 10.391, 7.493], [4.13, 4.898, 8.921], [1.809, 9.721, 6.58], [9.939, 7.705, 13.216], [4.683, 3.662, 11.483], [3.577, 0.885, 5.788], [9.294, 0.863, 10.203], [5.926, 4.73, 11.603], [10.337, 1.128, 11.441], [8.545, 7.534, 8.174], [7.452, 5.139, 21.956], [0.529, 1.081, 18.046], [2.2, 6.258, 22.253], [0.405, 6.175, 18.355], [2.011, 3.654, 19.436], [9.202, 1.007, 22.254], [5.962, 9.038, 19.317], [7.45, 7.665, 21.764], [9.179, 3.728, 20.166], [3.95, 3.675, 23.353], [3.942, 2.418, 21.77], [5.7, 7.631, 23.716], [2.2, 1.01, 22.254], [5.837, 5.236, 16.049], [5.702, 6.257, 22.248], [3.949, 8.924, 23.351], [2.203, 4.824, 23.783], [0.66, 9.04, 18.045], [9.059, 8.905, 19.442], [0.447, 7.665, 21.767], [7.44, 7.718, 19.692], [2.169, -0.164, 18.58], [3.768, 2.544, 19.628], [5.703, 4.823, 23.777], [0.448, 2.416, 21.772], [5.884, -0.248, 16.191], [5.479, 0.064, 18.013], [5.701, 1.007, 22.253], [9.201, 2.38, 23.725], [2.198, 7.632, 23.722], [5.7, 10.071, 23.78], [2.201, 10.073, 23.781], [3.95, -0.108, 21.961], [7.45, 2.415, 21.769], [7.223, 3.925, 18.442], [9.101, 5.033, 18.663], [7.568, 2.34, 19.646], [0.315, 2.549, 19.527], [4.0, 7.865, 19.604], [2.177, 5.131, 16.392], [2.151, 1.218, 20.13], [0.45, 8.92, 23.352], [7.451, 8.92, 23.35], [9.201, 10.07, 23.781], [4.351, 4.102, 18.585], [3.809, 9.268, 18.068], [5.701, 6.537, 20.104], [9.372, -0.156, 18.068], [9.181, 6.481, 20.187], [7.451, -0.11, 21.963], [2.428, 5.277, 18.216], [5.779, 5.404, 17.889], [9.2, 7.628, 23.719], [0.487, 7.738, 19.625], [2.213, 9.002, 20.045], [7.452, 3.673, 23.35], [5.654, 1.559, 20.004], [9.2, 4.822, 23.779], [3.774, 1.29, 18.057], [0.451, 3.672, 23.356], [7.491, 0.93, 18.168], [5.7, 2.383, 23.721], [4.035, 6.63, 18.017], [0.451, -0.111, 21.962], [0.453, 5.137, 21.963], [2.199, 2.382, 23.726], [9.203, 6.256, 22.25], [3.942, 7.667, 21.767], [9.244, 1.16, 20.055], [3.95, 5.141, 21.962], [7.607, 6.517, 18.069], [2.305, 6.538, 20.057], [3.643, 7.178, 15.023], [0.175, 7.351, 15.84], [7.014, 2.692, 15.64], [7.38, 9.616, 15.208], [8.875, 9.693, 16.35], [9.72, 5.324, 12.22], [1.114, 3.867, 13.239], [8.419, 3.679, 9.675], [0.88, 5.472, 9.595], [7.602, 6.038, 14.113], [1.186, 2.622, 15.68], [10.17, 3.575, 17.88], [5.906, 10.087, 11.685]]}, "run_times": ["melt and quench of 2 cells with the learned potential PET-MAD, 64 runs (157 atoms): 2,213 to 6,063 s each on 4 vCPUs (AMD EPYC, Intel Xeon).", "r²SCAN relaxation, 122 runs (157 atoms): 121 to 1,077 s each on 16 vCPUs (AMD EPYC, Intel Xeon).", "HSE06 single point, 4 runs (157 atoms): 434 to 821 s each on 16 vCPUs (AMD EPYC, Intel Xeon)."]}